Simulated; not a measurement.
{"formula": "Rh8SnSb2", "space_group": "Immm", "property": "Mössbauer parameters", "of": {"nucleus": "119Sn"}, "method": {"name": "r²SCAN", "program": "dft", "known_error": "In our tests its isomer shifts missed 27 measured ones by 0.12 mm/s on average, and its splittings were typically a quarter off, and too large for tin(II)."}, "notes": ["The parameters are for atoms at rest. Velocities are for the γ ray of 23.87 keV. The splitting has the sign of eQVzz, for the excited level's tabulated quadrupole moment Q of −132 mb (Stone, IAEA, INDC(NDS)-0833, 2021).", "The isomer shift is against CaSnO₃ or SnO₂, from the density at the nucleus by a straight line that is fitted to the measured shifts of 27 sites. How well it ranks similar crystals hasn't been tested.", "Spin–orbit coupling is left out, which can move the gradients at and beside Sn and Sb. In our tests it moved some heavy elements' by next to nothing, and Bi's in Bi₂Se₃ by over half."], "structure": {"cell": {"a": 3.979, "b": 7.356, "c": 12.073}, "sites": [["Rh", "4g", 0, 0.2479, 0], ["Rh", "4i", 0, 0, 0.167], ["Rh", "8l", 0, 0.2507, 0.3299], ["Sn", "2b", 0, 0.5, 0.5], ["Sb", "4j", 0.5, 0, 0.3417]], "relaxed_in": "r²SCAN", "starting_structure": "a calculated one from the Alexandria database"}, "values": {"sites": {"Sn": {"isomer_shift_mm_per_s": 1.3, "quadrupole_splitting_mm_per_s": 0.28, "Vzz_1e21_V_per_m2": -3.36, "asymmetry": 0.32, "Vzz_axis": "along b"}}}, "ground_state": {"method": "r²SCAN", "program": "dft", "energy_above_hull_meV_per_atom": 51, "magnetic_order": "none"}, "notes_on_the_results": {"notes": ["By Löwdin's projections, Sn's valence shell holds 1.30 s and 2.71 p electrons, of which the p orbital along the axis of Vzz holds 0.94 electrons, and the two across it 0.88 each on average. These counts move charge from anions to cations, so they compare only between sites with like neighbours, and to about 0.03 electron. In our tests an imbalance of under 0.2 electron followed the gradient poorly. In a few test crystals an s electron was worth about +3.6 mm/s of shift, and a p electron −0.4."]}, "run_times": {"this_property": ["r²SCAN single point with electric field gradients (11 atoms, 1,080 k-points): 21 s on 16 vCPUs (Intel Xeon).", "r²SCAN single point with electric field gradients (11 atoms, 540 k-points): 17 s on 4 vCPUs (AMD EPYC).", "r²SCAN single point (11 atoms, 540 k-points): 27 s on 4 vCPUs (AMD EPYC).", "Together these used 8.5 vCPU-minutes."]}}